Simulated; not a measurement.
{"material": "amorphous Si₄₀Te₆₀", "nominal_atomic_percent": {"Si": 40.0, "Te": 60.0}, "how_its_cells_were_made": "A learned potential (a NEP) cooled 6 melts of about 100 atoms (starting temperature 1200 K) at 0.7 K/ps, under 0.3 GPa, and another, PET-MAD, annealed them. VASP, in r²SCAN+rVV10 without spin, then relaxed each glass's atoms and volume at 0 K. The melts were cooled under a load, which was chosen to bring six trial glasses near their measured densities. So fast a quench leaves more disorder than a real glass has, and the composition may really crystallise or unmix.", "cell": "Number 4 of 6. One cell's values scatter about the glass's.", "atoms_in_the_cell": {"Si": 40, "Te": 60}, "structure": {"method": "A learned potential's quench, last relaxed in r²SCAN+rVV10 by our DFT code.", "cubic_cell_side_angstrom": 14.846, "positions_angstrom": {"Si": [[4.33, 1.24, 5.53], [8.5, 3.93, 1.76], [2.45, 6.51, 12.97], [9.4, 4.62, 9.03], [0.89, 14.79, 5.03], [8.86, 11.18, 0.4], [14.15, 10.47, 11.39], [14.66, 12.73, 14.66], [4.12, 7.21, 1.34], [4.41, 2.35, 12.85], [6.24, 9.56, 9.3], [7.07, 13.99, 1.67], [4.95, 12.42, 10.11], [3.72, 13.26, 11.96], [8.11, 2.1, 13.12], [11.55, 5.27, 0.05], [0.94, 5.48, 7.32], [1.56, 9.1, 3.29], [4.19, 13.95, 6.47], [8.82, 6.09, 4.73], [9.21, 8.36, 7.59], [6.75, 13.67, 3.96], [14.23, 11.49, 4.19], [14.8, 13.61, 3.22], [1.89, 4.22, 12.59], [9.17, 2.1, 0.35], [13.89, 8.22, 12.31], [13.33, 0.42, 2.11], [13.14, 12.03, 7.96], [1.92, 6.88, 3.88], [9.48, 2.66, 11.31], [5.05, 0.09, 13.14], [13.54, 14.38, 8.3], [8.1, 6.43, 8.33], [14.55, 6.51, 10.83], [0.77, 11.92, 12.62], [11.21, 0.02, 8.63], [5.61, 6.35, 2.92], [9.36, 14.78, 1.28], [11.28, 11.42, 9.23]], "Te": [[7.6, 7.78, 3.28], [10.09, 1.43, 6.85], [12.27, 11.16, 5.74], [3.07, 6.74, 7.88], [11.36, 1.01, 10.98], [10.65, 7.57, 5.68], [1.38, 2.99, 7.62], [13.77, 2.82, 3.07], [7.32, 9.93, 7.05], [13.97, 9.55, 2.51], [3.89, 10.46, 8.88], [4.67, 12.38, 4.54], [13.79, 0.26, 14.46], [14.76, 5.98, 5.05], [12.54, 11.57, 0.71], [6.48, 11.88, 0.49], [8.92, 9.37, 13.68], [11.75, 7.61, 13.61], [5.98, 3.96, 2.3], [2.49, 1.55, 3.85], [4.79, 7.11, 13.75], [2.38, 5.46, 1.86], [3.49, 9.62, 1.78], [6.48, 7.16, 10.12], [12.11, 11.94, 11.57], [9.66, 10.69, 2.77], [10.3, 13.19, 14.33], [5.72, 14.2, 8.47], [0.06, 10.43, 8.97], [7.04, 5.27, 6.35], [6.8, 1.19, 4.91], [11.27, 3.8, 7.46], [7.76, 2.77, 9.44], [4.13, 3.12, 7.21], [6.38, 3.88, 13.21], [3.32, 3.25, 10.76], [3.12, 11.1, 13.14], [11.03, 14.75, 3.18], [1.67, 12.85, 1.51], [2.43, 2.62, 14.45], [1.37, 14.0, 11.28], [9.44, 13.01, 8.62], [13.65, 5.13, 1.43], [13.46, 0.66, 5.89], [7.38, 14.68, 12.23], [6.9, 11.15, 11.16], [10.57, 9.02, 9.62], [9.13, 5.97, 0.42], [11.47, 2.78, 14.33], [8.86, 12.55, 4.76], [0.78, 7.99, 14.18], [1.8, 13.8, 7.19], [13.72, 6.49, 8.47], [2.05, 7.53, 10.64], [9.96, 4.01, 3.81], [10.34, 5.04, 11.33], [1.51, 10.58, 5.31], [5.13, 0.54, 0.85], [4.16, 7.06, 5.08], [14.31, 4.25, 11.91]]}}, "density": {"method": "The volume that VASP's r²SCAN+rVV10 gave after the learned potential's quench.", "known_error": "It was about 4% under the measured density in 32 chalcogenide glasses and films.", "g_per_cm3": 4.46}, "thermal_conductivity": {"method": "Calculated by the harmonic theory of Allen and Feldman, in r²SCAN+rVV10 without spin, by our plane-wave PAW DFT code. That relaxed the cell's atoms again at its volume, to 0.003 eV/Å, and found its force constants by perturbation theory, at 300 eV and Γ. They were interpolated to 4×4×4 wavevectors. The long-ranged forces of the Born charges are left out in this cell, where the filled and empty levels at that k-point, which may be a defect's, lie within 0.5 eV, and the levels there are smeared by 0.05 eV. A mode's diffusivity sums its couplings to the others by the heat flux, and we gave that sum's delta function a Gaussian's standard deviation of 0.37 meV, which is four spacings of the lower half of the modes. The modes have Bose–Einstein statistics, and the structure is frozen at every temperature. Anharmonicity, the long free paths of sound waves, any electrons' heat and a film's interfaces are left out.", "known_error": "It usually reads low, and it failed its check on changes. For about 35 chalcogenide glasses and films at room temperature, it gave a median of about 0.75 of the measured value, and 0.6 to 1.15 for eight in ten. Most bulk selenides read about 0.7, as did Ge₂Sb₂Te₅, the best-measured film, while one laboratory's films and two Te-rich glasses mostly read high. It followed the changes among bulk Ge–Ga–Se glasses, but among like tellurides it did worse than assuming none. Other temperatures are unchecked, and many such glasses soften or crystallise below 600 K.", "at_300_k_w_per_m_k": 0.143, "along_x_y_and_z_at_300_k_w_per_m_k": [0.139, 0.138, 0.151], "by_temperature_w_per_m_k": {"100 K": 0.127, "150 K": 0.135, "200 K": 0.139, "250 K": 0.141, "300 K": 0.143, "400 K": 0.144, "500 K": 0.145, "600 K": 0.145}}, "run_times": ["r²SCAN+rVV10 relaxation, perturbation theory and Allen–Feldman sums in our DFT code (100 atoms): 900 s on 16 vCPUs (AMD EPYC)."]}